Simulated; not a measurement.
{"formula": "In2BP3O12", "space_group": "P6_3/m", "property": "refractive index and optical absorption", "method": {"name": "r²SCAN by independent particles, moved to HSE06's gap, without excitons, local fields, phonons or spin–orbit coupling", "program": "dft", "known_error": "In our tests on 54 crystals with direct gaps over 1.2 eV, it missed the refractive index measured below the gap by 3% on average, while Abbe numbers were about a quarter too high, and absorption near the edge was often only half the measured."}, "notes": ["The onsets share the error of HSE06's gap. In our tests on 19 crystals other than halides to which it gave over 6 eV, HSE06 missed the measured gap, mostly an edge of absorption, by 0.65 eV on average, and was usually too narrow.", "The remaining notes are on the crystal's structure and ground state.", "The gap in r²SCAN is typically 20 to 30% too narrow, by our tests."], "values": {"refractive_index_at_long_wavelengths": 1.62, "electronic_permittivity": 2.64, "refractive_index_at_589_nm": 1.64, "birefringence_at_long_wavelengths": 0.0, "birefringence_at_589_nm": 0.0, "abbe_number": 70, "onset_of_direct_absorption_at_1_per_μm_eV": 6.75, "onset_above_band_gap_eV": 0.69, "onset_of_direct_absorption_at_10_per_μm_eV": 7.38, "direct_absorption_at_589_nm_per_μm": 0, "efficiency_of_an_ideal_solar_cell_0.5_μm_thick_by_direct_absorption_percent": 0.0}, "structure": {"cell": {"a": 8.205, "c": 7.8}, "sites": [["In", "4f", "1/3", "2/3", 0.0447], ["B", "2a", 0, 0, 0.25], ["P", "6h", 0.3501, 0.0417, 0.25], ["O", "6h", 0.0612, 0.1878, 0.25], ["O", "6h", 0.1244, 0.5131, 0.25], ["O", "12i", 0.1542, 0.735, 0.5866]], "relaxed_in": "r²SCAN", "starting_structure": "a measured one from the Crystallography Open Database"}, "ground_state": {"method": "r²SCAN", "program": "dft", "energy_above_hull_meV_per_atom": 11, "magnetic_order": "none"}, "notes_on_the_results": {"notes": ["Every transition is moved up by 1.19 eV, which makes the least direct gap 6.06 eV, as in HSE06. That is also its band gap.", "The transition across r²SCAN's least direct gap, at Γ, is forbidden or nearly so: its Kane energy 2|p|²/m is under 0.01 eV. The first transition at that point whose mean Kane energy is 1 eV or more lies 1.40 eV higher.", "Direct absorption that is under 1 per μm, but can still matter in a thick piece, begins at the least direct gap of 6.06 eV.", "Up to 13 eV, the mean ε₂, smoothed, has peaks of 1.6 at 8.0 eV, 1.4 at 9.1 eV, 2.6 at 11.0 eV and 3.6 at 12.4 eV."]}, "run_times": {"this_property": ["HSE06 single point (36 atoms, 3×3×3 k-mesh): 31 s on 16 vCPUs (AMD EPYC).", "r²SCAN single point with independent-particle optics (36 atoms, 4×4×4 k-mesh, 101 empty bands): 15 min on 4 vCPUs (AMD EPYC).", "r²SCAN single point with independent-particle optics (36 atoms, 4×4×4 k-mesh, 1 k-point for the optics, 65 empty bands): 11 s on 16 vCPUs (AMD EPYC).", "Together these used 72 vCPU-minutes."]}}